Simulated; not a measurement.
{"formula": "LuPt2Si", "space_group": "Pnma", "property": "plasma frequency and Fermi velocity", "method": {"name": "r²SCAN", "program": "The DFT code and BoltzTraP2 26.3.1", "known_error": "In our tests on 28 metals, its plasma frequencies missed the measured ones by 13% in the median and were mostly too high, most of all in the magnets Fe and FeSn, at 1.7 and 2.6 times the measured."}, "notes": ["BoltzTraP2 interpolated the bands from 882 irreducible k-points. The sums over the Fermi surface are at 300 K, without spin–orbit coupling. The plasma frequency is Drude's, unscreened. All electrons are taken to have one mean free path λ, which isn't calculated. Correlations that make electrons heavier are left out."], "values": {"plasma_frequency_eV": 3.14, "rms_fermi_velocity_1e5_m_per_s": 4.3, "resistivity_times_mean_free_path_1e-16_ohm_m2": 22.5, "lowest_plasma_frequency_eV": 2.49, "highest_plasma_frequency_eV": 3.45, "resistivity_times_mean_free_path_along_best_axis_1e-16_ohm_m2": 18.6, "resistivity_times_mean_free_path_along_worst_axis_1e-16_ohm_m2": 35.9}, "structure": {"cell": {"a": 7.169, "b": 6.93, "c": 5.421}, "sites": [["Lu", "4c", 0.0257, 0.25, 0.1352], ["Pt", "8d", 0.1833, 0.0503, 0.5912], ["Si", "4c", 0.3809, 0.25, 0.866]], "relaxed_in": "r²SCAN", "starting_structure": "a calculated one from the Materials Project"}, "ground_state": {"method": "r²SCAN", "program": "dft", "energy_above_hull_meV_per_atom": 0, "magnetic_order": "none"}, "notes_on_the_results": {"notes": ["The plasma frequency is 3.45 eV along c, 3.39 along b and 2.49 along a, with a root mean square of 3.14. On their own k-mesh, these sums have 0.34 states per eV and atom at the Fermi level.", "The resistivity times λ is 18.6 × 10⁻¹⁶ Ω m² along c, 19.4 along b and 35.9 along a, with a harmonic mean of 22.5."]}, "run_times": {"this_property": ["r²SCAN single point with band energies, 8 runs (16 atoms, 160 k-points): from 13 s (bands at 60 k-points) to 55 s (bands at 320 k-points) on 16 vCPUs (AMD EPYC), summing to 4.6 min.", "BoltzTraP2, band interpolation and Boltzmann transport, 4 runs (16 atoms, 5 bands): from 3 s (60 irreducible k-points) to 7 s (882 irreducible k-points) on 4 vCPUs (AMD EPYC), summing to 17 s.", "Together these used 74 vCPU-minutes."]}}